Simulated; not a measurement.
{"formula": "IrAuIn4", "space_group": "P4/mmm", "property": "plasma frequency and Fermi velocity", "method": {"name": "r²SCAN", "program": "The DFT code and BoltzTraP2 26.3.1", "known_error": "In our tests on 28 metals, its plasma frequencies missed the measured ones by 13% in the median and were mostly too high, most of all in the magnets Fe and FeSn, at 1.7 and 2.6 times the measured."}, "notes": ["BoltzTraP2 interpolated the bands from 913 irreducible k-points. The sums over the Fermi surface are at 300 K, without spin–orbit coupling. The plasma frequency is Drude's, unscreened. All electrons are taken to have one mean free path λ, which isn't calculated. Correlations that make electrons heavier are left out."], "structure": {"cell": {"a": 4.53, "c": 6.546}, "sites": [["Ir", "1a", 0, 0, 0], ["Au", "1d", 0.5, 0.5, 0.5], ["In", "4i", 0, 0.5, 0.2378]], "relaxed_in": "r²SCAN", "starting_structure": "a calculated one from the Alexandria database"}, "values": {"plasma_frequency_eV": 6.68, "rms_fermi_velocity_1e5_m_per_s": 9.55, "resistivity_times_mean_free_path_1e-16_ohm_m2": 10.9, "lowest_plasma_frequency_eV": 6.42, "highest_plasma_frequency_eV": 6.81, "resistivity_times_mean_free_path_along_best_axis_1e-16_ohm_m2": 10.5, "resistivity_times_mean_free_path_along_worst_axis_1e-16_ohm_m2": 11.9}, "ground_state": {"method": "r²SCAN", "program": "dft", "energy_above_hull_meV_per_atom": 0, "magnetic_order": "none"}, "notes_on_the_results": {"notes": ["The plasma frequency is 6.81 eV in the ab plane and 6.42 along c, with a root mean square of 6.68. On their own k-mesh, these sums have 0.42 states per eV and atom at the Fermi level.", "The resistivity times λ is 10.5 × 10⁻¹⁶ Ω m² in the ab plane and 11.9 along c, with a harmonic mean of 10.9."]}, "run_times": {"this_property": ["r²SCAN single point with band energies, 2 runs (6 atoms, 360 k-points): 14 s (bands at 63 k-points) and 19 s (bands at 144 k-points) on 4 vCPUs (AMD EPYC).", "r²SCAN single point with band energies, 5 runs (6 atoms, 360 k-points): from 8 s (bands at 320 k-points) to 15 s (bands at 913 k-points) on 16 vCPUs (AMD EPYC), summing to 52 s.", "BoltzTraP2, band interpolation and Boltzmann transport, 4 runs (6 atoms, 5 bands): from 9 s (63 irreducible k-points) to 13 s (913 irreducible k-points) on 4 vCPUs (Intel Xeon), summing to 42 s.", "Together these used 19 vCPU-minutes."]}}